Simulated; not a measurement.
{"formula": "NbN", "space_group": "Fm-3m", "property": "relaxed structure and ground state", "method": {"name": "PBEsol", "program": "dft", "in_general": "The crystal is relaxed with density functional theory in a plane-wave PAW code, using PBEsol, a GGA functional, with spin. DFT starts from a learned potential's guess (PET-MAD or PET-OMat) where that lies near the starting structure, and from the starting structure too where the guess goes far. A few collinear magnetic orders are tried wherever a moment survives, and the relaxation keeps the starting symmetry unless such an order lowers it. All this is at 0 K, for perfectly ordered crystals, without zero-point energy, spin–orbit coupling, a Hubbard U or long-range dispersion forces."}, "structure": {"cell": {"a": 4.38}, "sites": [["Nb", "4a", 0, 0, 0], ["N", "4b", 0.5, 0.5, 0.5]], "relaxed_in": "PBEsol", "starting_structure": "a measured one from the Crystallography Open Database", "before_relaxation": {"space_group": "Fm-3m", "cell": {"a": 4.382}, "sites": [["Nb", "4a", 0, 0, 0], ["N", "4b", 0.5, 0.5, 0.5]]}}, "values": {"volume_Å3_per_atom": 10.5, "density_g_per_cm3": 8.45, "formation_energy_eV_per_atom": -1.162, "band_gap_eV": 0.0, "magnetic_order": "none"}, "measured": ["Measured at an unlisted temperature: a = 4.382 Å (Yen et al., Journal of Applied Physics 38, 2268, 1967; COD 1539407). The relaxed volume is 0.1% smaller."], "notes_on_the_results": {"notes": ["Relaxed NbN: space group Fm-3m, 2 atoms in the primitive cell, 10.50 Å³ per atom, 8.45 g/cm³", "Neighbours: Nb has 6 N at 2.19 Å and 12 Nb at 3.10 Å [NbN₆ octahedron]. N has 6 Nb at 2.19 Å.", "Formation energy: −1.162 eV per atom, from bcc Nb (space group Im-3m) and N₂ molecules.", "Magnetism: no moments. No lower state came from starting with parallel spins.", "Band gap (PBEsol): none, so it is a metal. The density of states at the Fermi level, averaged over about 0.1 eV, is 0.43 per eV per atom."]}, "run_times": {"this_calculation": ["PBEsol single point, 4 runs (2 atoms): from 2 s (432 k-points, spin-polarised) to 3 s (14×14×14 k-mesh, spin-polarised, light settings) on 4 vCPUs, summing to 9 s.", "PBEsol relaxation, 2 runs (2 atoms): 5 s (21×21×21 k-mesh, 4 steps) and 10 s (16×16×16 k-mesh, 5 steps) on 4 vCPUs (AMD EPYC).", "PBEsol single point with band energies (2 atoms, 13×13×13 k-mesh, bands at 298 k-points): 2 s on 4 vCPUs (Intel Xeon).", "Together these used 1.7 vCPU-minutes."]}}